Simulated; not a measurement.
{"series": "Loss of SiMe3 from M(SiMe3)3 as a radical, in the gas", "what_changes": "the central atom, M", "about": "These values are gathered from the members' own records, and the series may have further members that aren't given here. A pair of members is compared in the methods that have both. The methods disagree on it if two put it in opposite orders, each by more than any stated margin, and it's otherwise too close to tell if one is within that margin. Signs are counted likewise. A percentage is null where the mean size is within the margin. Agreement between methods doesn't show that they're right.", "quantities": [{"quantity": "the reaction's enthalpy at 298 K, in kJ/mol", "methods_and_checks": [{"for": ["Sc(SiMe3)3", "Y(SiMe3)3", "La(SiMe3)3"], "about": "Single points, in Gaussian bases, on PBE0-D3(BJ) structures, with shared vibrational and spin–orbit terms. CCSD(T) is in a triple-zeta basis, with MP2's correction to quadruple zeta. A member may never have been made. The check that follows covers only the members that are marked as within it. On 30 measured transition metals' bond enthalpies (nearly all to F, Cl or methyl, and none of them to Zr or Hf), ωB97M-V is off by a mean of 18 kJ/mol (4.8%), and passes the marks that were set beforehand."}, {"for": ["B(SiMe3)3", "Al(SiMe3)3", "In(SiMe3)3", "P(SiMe3)3", "As(SiMe3)3", "Sb(SiMe3)3", "Bi(SiMe3)3"], "about": "Single points, in Gaussian bases, on PBE0-D3(BJ) structures, with shared vibrational and spin–orbit terms. CCSD(T) is in a triple-zeta basis, with MP2's correction to quadruple zeta. A member may never have been made. The check that follows covers only the members that are marked as within it. On 36 measured main-group bond enthalpies (nearly all to H, halogens or alkyls, and none of them to Ga or In), ωB97M-V is off by a mean of 10 kJ/mol (3.1%), and passes the marks that were set beforehand."}]}, {"quantity": "the length of the bond that breaks, in Å", "methods_and_checks": ["Relaxed in PBE0-D3(BJ), in the DFT code. On 33 measured gas-phase bond lengths, PBE0-D3(BJ) is off by a mean of 0.009 Å (0.5%), and passes the marks that were set beforehand."], "members": [{"member": "Sc(SiMe3)3", "PBE0-D3(BJ)": 2.727}, {"member": "Y(SiMe3)3", "PBE0-D3(BJ)": 2.884}, {"member": "La(SiMe3)3", "PBE0-D3(BJ)": 3.049}, {"member": "B(SiMe3)3", "PBE0-D3(BJ)": 2.011}, {"member": "Al(SiMe3)3", "PBE0-D3(BJ)": 2.473}, {"member": "In(SiMe3)3", "PBE0-D3(BJ)": 2.6}, {"member": "P(SiMe3)3", "PBE0-D3(BJ)": 2.252}, {"member": "As(SiMe3)3", "PBE0-D3(BJ)": 2.355}, {"member": "Sb(SiMe3)3", "PBE0-D3(BJ)": 2.568}, {"member": "Bi(SiMe3)3", "PBE0-D3(BJ)": 2.651}]}]}